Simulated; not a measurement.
{"formula": "(VO)2F4·3H2O", "space_group": "C2/c", "property": "infrared spectrum", "method": {"name": "r²SCAN+U+rVV10 (U = 1 eV on V), from the harmonic vibrations at Γ and the Born charges, with those charges from Berry phases, and with the electronic permittivity in HSE06", "program": "dft", "known_error": "In our tests of r²SCAN on 200 measured infrared and Raman lines of 41 crystals, half of the frequencies were within 1.6% and nine in ten within 7%, soft ones worst, but no intensity was compared with a measurement; none of those tests was on a magnet."}, "notes": ["In our tests HSE06's electronic permittivity was 5% below the measured one in MnO, and 7 to 25% below PBEsol+U's in four oxides.", "By symmetry, the optical modes are 25Ag + 26Bg, seen in Raman spectra alone; and 24Au + 24Bu, seen in infrared spectra alone.", "Only a few kinds of bond are examined in naming a mode's motion, so it may also stretch others.", "The lines are at their harmonic, transverse frequencies. Stability away from Γ wasn't calculated. Intensities are areas, averaged over directions and for a mole of the formula as it's written. A relative one has the largest as 100, and is null where symmetry forbids the line. Brackets give the direction of the field that is absorbed. Only the main shares of the kinetic energy are given.", "Harmonic stretches of bonds to H lie several per cent above the real ones.", "The remaining notes are on the crystal's structure and ground state.", "r²SCAN+U+rVV10 can choose the wrong magnetic order, or give one to a crystal that really has none.", "A U can give moments to a compound with one d electron that really has none, as it does the metal SrVO₃, and VO₂, whose ions really pair."], "values": {"infrared_active_lines": 48, "strongest_line_cm-1": 3008, "its_intensity_km_per_mol": 4203, "total_intensity_km_per_mol": 15939, "highest_polar_longitudinal_frequency_cm-1": 3547, "lines": [{"frequency_cm-1": 60, "symmetry": "Ag", "relative_intensity": null, "raman_active": true, "kinetic_energy": "F 44%, O 27%, V 27%"}, {"frequency_cm-1": 77, "symmetry": "Bg", "relative_intensity": null, "raman_active": true, "kinetic_energy": "V 39%, O 39%, F 21%"}, {"frequency_cm-1": 92, "symmetry": "Au (∥ b)", "relative_intensity": 0, "raman_active": false, "kinetic_energy": "O 40%, F 32%, V 26%"}, {"frequency_cm-1": 117, "symmetry": "Au (∥ b)", "relative_intensity": 0, "raman_active": false, "kinetic_energy": "F 57%, O 32%"}, {"frequency_cm-1": 127, "symmetry": "Bg", "relative_intensity": null, "raman_active": true, "kinetic_energy": "O 69%, F 19%"}, {"frequency_cm-1": 128, "symmetry": "Bu (⊥ b)", "relative_intensity": 0, "raman_active": false, "kinetic_energy": "O 57%, F 25%"}, {"frequency_cm-1": 132, "symmetry": "Ag", "relative_intensity": null, "raman_active": true, "kinetic_energy": "O 48%, F 34%, V 15%"}, {"frequency_cm-1": 140, "symmetry": "Bu (⊥ b)", "relative_intensity": 0, "raman_active": false, "kinetic_energy": "O 54%, F 38%"}, {"frequency_cm-1": 147, "symmetry": "Bg", "relative_intensity": null, "raman_active": true, "kinetic_energy": "O 52%, F 36%"}, {"frequency_cm-1": 148, "symmetry": "Ag", "relative_intensity": null, "raman_active": true, "kinetic_energy": "O 66%", "motion": "shifts H₂O groups"}, {"frequency_cm-1": 154, "symmetry": "Bu (⊥ b)", "relative_intensity": 0, "raman_active": false, "kinetic_energy": "O 70%, F 19%"}, {"frequency_cm-1": 155, "symmetry": "Bg", "relative_intensity": null, "raman_active": true, "kinetic_energy": "O 45%, V 32%, F 17%"}, {"frequency_cm-1": 158, "symmetry": "Ag", "relative_intensity": null, "raman_active": true, "kinetic_energy": "O 44%, V 38%, F 19%"}, {"frequency_cm-1": 160, "symmetry": "Au (∥ b)", "relative_intensity": 0, "raman_active": false, "kinetic_energy": "O 54%, F 30%, V 15%"}, {"frequency_cm-1": 179, "symmetry": "Bg", "relative_intensity": null, "raman_active": true, "kinetic_energy": "O 55%, F 36%"}, {"frequency_cm-1": 180, "symmetry": "Au (∥ b)", "relative_intensity": 0, "raman_active": false, "kinetic_energy": "O 55%, F 33%"}, {"frequency_cm-1": 185, "symmetry": "Bg", "relative_intensity": null, "raman_active": true, "kinetic_energy": "O 58%, F 28%"}, {"frequency_cm-1": 186, "symmetry": "Ag", "relative_intensity": null, "raman_active": true, "kinetic_energy": "F 54%, O 40%"}, {"frequency_cm-1": 197, "symmetry": "Ag", "relative_intensity": null, "raman_active": true, "kinetic_energy": "O 47%, F 44%"}, {"frequency_cm-1": 198, "symmetry": "Au (∥ b)", "relative_intensity": 1, "raman_active": false, "kinetic_energy": "O 62%, F 22%", "motion": "shifts H₂O groups"}, {"frequency_cm-1": 205, "symmetry": "Bu (⊥ b)", "relative_intensity": 2, "raman_active": false, "kinetic_energy": "O 77%", "motion": "shifts H₂O groups"}, {"frequency_cm-1": 212, "symmetry": "Bu (⊥ b)", "relative_intensity": 0, "raman_active": false, "kinetic_energy": "O 62%, F 18%", "motion": "shifts H₂O groups"}, {"frequency_cm-1": 216, "symmetry": "Bg", "relative_intensity": null, "raman_active": true, "kinetic_energy": "O 51%, F 25%, V 17%"}, {"frequency_cm-1": 219, "symmetry": "Ag", "relative_intensity": null, "raman_active": true, "kinetic_energy": "O 56%, F 34%"}, {"frequency_cm-1": 221, "symmetry": "Au (∥ b)", "relative_intensity": 0, "raman_active": false, "kinetic_energy": "F 40%, O 36%, V 24%"}, {"frequency_cm-1": 224, "symmetry": "Bg", "relative_intensity": null, "raman_active": true, "kinetic_energy": "O 51%, F 24%, V 18%"}, {"frequency_cm-1": 248, "symmetry": "Bu (⊥ b)", "relative_intensity": 0, "raman_active": false, "kinetic_energy": "F 45%, O 40%"}, {"frequency_cm-1": 267, "symmetry": "Bu (⊥ b)", "relative_intensity": 4, "raman_active": false, "kinetic_energy": "O 48%, F 35%"}, {"frequency_cm-1": 268, "symmetry": "Bg", "relative_intensity": null, "raman_active": true, "kinetic_energy": "O 61%, F 21%"}, {"frequency_cm-1": 268, "symmetry": "Au (∥ b)", "relative_intensity": 2, "raman_active": false, "kinetic_energy": "O 54%, F 35%"}, {"frequency_cm-1": 274, "symmetry": "Bu (⊥ b)", "relative_intensity": 3, "raman_active": false, "kinetic_energy": "F 55%, O 25%, V 17%"}, {"frequency_cm-1": 282, "symmetry": "Ag", "relative_intensity": null, "raman_active": true, "kinetic_energy": "F 35%, O 35%, V 28%"}, {"frequency_cm-1": 287, "symmetry": "Bu (⊥ b)", "relative_intensity": 2, "raman_active": false, "kinetic_energy": "O 57%, F 30%"}, {"frequency_cm-1": 287, "symmetry": "Au (∥ b)", "relative_intensity": 6, "raman_active": false, "kinetic_energy": "F 75%, V 16%"}, {"frequency_cm-1": 298, "symmetry": "Bg", "relative_intensity": null, "raman_active": true, "kinetic_energy": "O 65%, F 21%"}, {"frequency_cm-1": 300, "symmetry": "Ag", "relative_intensity": null, "raman_active": true, "kinetic_energy": "O 51%, V 32%"}, {"frequency_cm-1": 302, "symmetry": "Au (∥ b)", "relative_intensity": 4, "raman_active": false, "kinetic_energy": "O 45%, F 37%, V 16%"}, {"frequency_cm-1": 316, "symmetry": "Bu (⊥ b)", "relative_intensity": 0, "raman_active": false, "kinetic_energy": "F 42%, O 32%, V 20%"}, {"frequency_cm-1": 317, "symmetry": "Bg", "relative_intensity": null, "raman_active": true, "kinetic_energy": "F 54%, O 30%"}, {"frequency_cm-1": 331, "symmetry": "Ag", "relative_intensity": null, "raman_active": true, "kinetic_energy": "O 51%, F 28%"}, {"frequency_cm-1": 339, "symmetry": "Au (∥ b)", "relative_intensity": 0, "raman_active": false, "kinetic_energy": "O 80%", "motion": "shifts H₂O groups"}, {"frequency_cm-1": 343, "symmetry": "Bg", "relative_intensity": null, "raman_active": true, "kinetic_energy": "F 70%"}, {"frequency_cm-1": 352, "symmetry": "Ag", "relative_intensity": null, "raman_active": true, "kinetic_energy": "F 78%"}, {"frequency_cm-1": 355, "symmetry": "Bu (⊥ b)", "relative_intensity": 1, "raman_active": false, "kinetic_energy": "F 64%, H 15%"}, {"frequency_cm-1": 371, "symmetry": "Bg", "relative_intensity": null, "raman_active": true, "kinetic_energy": "F 65%"}, {"frequency_cm-1": 380, "symmetry": "Au (∥ b)", "relative_intensity": 0, "raman_active": false, "kinetic_energy": "F 47%, V 37%"}, {"frequency_cm-1": 385, "symmetry": "Ag", "relative_intensity": null, "raman_active": true, "kinetic_energy": "F 36%, O 34%, V 25%"}, {"frequency_cm-1": 412, "symmetry": "Bu (⊥ b)", "relative_intensity": 0, "raman_active": false, "kinetic_energy": "H 75%", "motion": "turns H₂O groups"}, {"frequency_cm-1": 422, "symmetry": "Bg", "relative_intensity": null, "raman_active": true, "kinetic_energy": "H 80%", "motion": "turns H₂O groups"}, {"frequency_cm-1": 457, "symmetry": "Au (∥ b)", "relative_intensity": 0, "raman_active": false, "kinetic_energy": "F 67%, O 20%"}, {"frequency_cm-1": 457, "symmetry": "Ag", "relative_intensity": null, "raman_active": true, "kinetic_energy": "F 72%, O 16%"}, {"frequency_cm-1": 460, "symmetry": "Bu (⊥ b)", "relative_intensity": 11, "raman_active": false, "kinetic_energy": "F 59%, V 38%"}, {"frequency_cm-1": 486, "symmetry": "Bg", "relative_intensity": null, "raman_active": true, "kinetic_energy": "F 61%, V 33%"}, {"frequency_cm-1": 508, "symmetry": "Au (∥ b)", "relative_intensity": 9, "raman_active": false, "kinetic_energy": "O 37%, F 25%, V 20%"}, {"frequency_cm-1": 509, "symmetry": "Ag", "relative_intensity": null, "raman_active": true, "kinetic_energy": "F 66%, V 21%"}, {"frequency_cm-1": 512, "symmetry": "Bu (⊥ b)", "relative_intensity": 4, "raman_active": false, "kinetic_energy": "O 61%, V 28%", "motion": "shifts H₂O groups"}, {"frequency_cm-1": 513, "symmetry": "Bg", "relative_intensity": null, "raman_active": true, "kinetic_energy": "O 53%, V 18%, H 17%", "motion": "shifts H₂O groups"}, {"frequency_cm-1": 517, "symmetry": "Ag", "relative_intensity": null, "raman_active": true, "kinetic_energy": "O 39%, V 29%, F 25%"}, {"frequency_cm-1": 519, "symmetry": "Au (∥ b)", "relative_intensity": 5, "raman_active": false, "kinetic_energy": "F 54%, V 25%, H 17%"}, {"frequency_cm-1": 576, "symmetry": "Bu (⊥ b)", "relative_intensity": 9, "raman_active": false, "kinetic_energy": "F 78%"}, {"frequency_cm-1": 577, "symmetry": "Au (∥ b)", "relative_intensity": 0, "raman_active": false, "kinetic_energy": "H 70%", "motion": "turns H₂O groups"}, {"frequency_cm-1": 581, "symmetry": "Bg", "relative_intensity": null, "raman_active": true, "kinetic_energy": "F 70%, V 21%"}, {"frequency_cm-1": 585, "symmetry": "Ag", "relative_intensity": null, "raman_active": true, "kinetic_energy": "H 94%", "motion": "turns H₂O groups"}, {"frequency_cm-1": 627, "symmetry": "Bu (⊥ b)", "relative_intensity": 5, "raman_active": false, "kinetic_energy": "H 86%", "motion": "turns H₂O groups"}, {"frequency_cm-1": 634, "symmetry": "Ag", "relative_intensity": null, "raman_active": true, "kinetic_energy": "H 90%", "motion": "turns H₂O groups"}, {"frequency_cm-1": 638, "symmetry": "Bg", "relative_intensity": null, "raman_active": true, "kinetic_energy": "H 81%", "motion": "turns H₂O groups"}, {"frequency_cm-1": 660, "symmetry": "Au (∥ b)", "relative_intensity": 3, "raman_active": false, "kinetic_energy": "H 87%", "motion": "turns H₂O groups"}, {"frequency_cm-1": 758, "symmetry": "Bu (⊥ b)", "relative_intensity": 10, "raman_active": false, "kinetic_energy": "H 90%", "motion": "turns H₂O groups"}, {"frequency_cm-1": 771, "symmetry": "Bg", "relative_intensity": null, "raman_active": true, "kinetic_energy": "H 89%", "motion": "turns H₂O groups"}, {"frequency_cm-1": 827, "symmetry": "Bu (⊥ b)", "relative_intensity": 5, "raman_active": false, "kinetic_energy": "H 91%", "motion": "turns H₂O groups"}, {"frequency_cm-1": 839, "symmetry": "Au (∥ b)", "relative_intensity": 1, "raman_active": false, "kinetic_energy": "H 93%", "motion": "turns H₂O groups"}, {"frequency_cm-1": 857, "symmetry": "Bg", "relative_intensity": null, "raman_active": true, "kinetic_energy": "H 88%", "motion": "turns H₂O groups"}, {"frequency_cm-1": 864, "symmetry": "Ag", "relative_intensity": null, "raman_active": true, "kinetic_energy": "H 88%", "motion": "turns H₂O groups"}, {"frequency_cm-1": 962, "symmetry": "Bu (⊥ b)", "relative_intensity": 9, "raman_active": false, "kinetic_energy": "H 82%, O 16%", "motion": "turns H₂O groups"}, {"frequency_cm-1": 974, "symmetry": "Bg", "relative_intensity": null, "raman_active": true, "kinetic_energy": "H 92%", "motion": "turns H₂O groups"}, {"frequency_cm-1": 985, "symmetry": "Au (∥ b)", "relative_intensity": 0, "raman_active": false, "kinetic_energy": "H 91%", "motion": "turns H₂O groups"}, {"frequency_cm-1": 989, "symmetry": "Ag", "relative_intensity": null, "raman_active": true, "kinetic_energy": "H 96%", "motion": "turns H₂O groups"}, {"frequency_cm-1": 1025, "symmetry": "Bu (⊥ b)", "relative_intensity": 15, "raman_active": false, "kinetic_energy": "O 68%, V 22%", "motion": "stretches V–O"}, {"frequency_cm-1": 1034, "symmetry": "Au (∥ b)", "relative_intensity": 7, "raman_active": false, "kinetic_energy": "O 72%, V 22%", "motion": "stretches V–O"}, {"frequency_cm-1": 1038, "symmetry": "Bg", "relative_intensity": null, "raman_active": true, "kinetic_energy": "O 74%, V 24%", "motion": "stretches V–O"}, {"frequency_cm-1": 1048, "symmetry": "Ag", "relative_intensity": null, "raman_active": true, "kinetic_energy": "O 71%, V 23%", "motion": "stretches V–O"}, {"frequency_cm-1": 1598, "symmetry": "Ag", "relative_intensity": null, "raman_active": true, "kinetic_energy": "H 93%", "motion": "bends H₂O groups"}, {"frequency_cm-1": 1598, "symmetry": "Bu (⊥ b)", "relative_intensity": 2, "raman_active": false, "kinetic_energy": "H 93%", "motion": "bends H₂O groups"}, {"frequency_cm-1": 1600, "symmetry": "Bg", "relative_intensity": null, "raman_active": true, "kinetic_energy": "H 94%", "motion": "bends H₂O groups"}, {"frequency_cm-1": 1600, "symmetry": "Au (∥ b)", "relative_intensity": 5, "raman_active": false, "kinetic_energy": "H 93%", "motion": "bends H₂O groups"}, {"frequency_cm-1": 1655, "symmetry": "Au (∥ b)", "relative_intensity": 4, "raman_active": false, "kinetic_energy": "H 93%", "motion": "bends H₂O groups"}, {"frequency_cm-1": 1656, "symmetry": "Ag", "relative_intensity": null, "raman_active": true, "kinetic_energy": "H 94%", "motion": "bends H₂O groups"}, {"frequency_cm-1": 3008, "symmetry": "Bu (⊥ b)", "relative_intensity": 100, "raman_active": false, "kinetic_energy": "H 93%", "motion": "stretches O–H"}, {"frequency_cm-1": 3024, "symmetry": "Bg", "relative_intensity": null, "raman_active": true, "kinetic_energy": "H 94%", "motion": "stretches O–H"}, {"frequency_cm-1": 3089, "symmetry": "Ag", "relative_intensity": null, "raman_active": true, "kinetic_energy": "H 94%", "motion": "stretches O–H"}, {"frequency_cm-1": 3127, "symmetry": "Au (∥ b)", "relative_intensity": 25, "raman_active": false, "kinetic_energy": "H 94%", "motion": "stretches O–H"}, {"frequency_cm-1": 3490, "symmetry": "Ag", "relative_intensity": null, "raman_active": true, "kinetic_energy": "H 95%", "motion": "stretches O–H"}, {"frequency_cm-1": 3490, "symmetry": "Au (∥ b)", "relative_intensity": 65, "raman_active": false, "kinetic_energy": "H 95%", "motion": "stretches O–H"}, {"frequency_cm-1": 3491, "symmetry": "Bu (⊥ b)", "relative_intensity": 53, "raman_active": false, "kinetic_energy": "H 93%", "motion": "stretches O–H antisymmetrically"}, {"frequency_cm-1": 3494, "symmetry": "Bg", "relative_intensity": null, "raman_active": true, "kinetic_energy": "H 93%", "motion": "stretches O–H antisymmetrically"}, {"frequency_cm-1": 3497, "symmetry": "Bu (⊥ b)", "relative_intensity": 0, "raman_active": false, "kinetic_energy": "H 94%", "motion": "stretches O–H"}, {"frequency_cm-1": 3500, "symmetry": "Bg", "relative_intensity": null, "raman_active": true, "kinetic_energy": "H 94%", "motion": "stretches O–H"}, {"frequency_cm-1": 3511, "symmetry": "Au (∥ b)", "relative_intensity": 2, "raman_active": false, "kinetic_energy": "H 95%", "motion": "stretches O–H"}, {"frequency_cm-1": 3513, "symmetry": "Ag", "relative_intensity": null, "raman_active": true, "kinetic_energy": "H 95%", "motion": "stretches O–H"}]}, "structure": {"cell": {"a": 14.178, "b": 4.8, "c": 9.439, "beta": 103.13}, "sites": [["V", "8f", 0.1822, 0.1976, 0.1195], ["O", "4e", 0, 0.795, 0.25], ["O", "8f", 0.0956, 0.3474, 0.1704], ["O", "8f", 0.1031, 0.0642, 0.4743], ["H", "8f", 0.0433, 0.3326, 0.7141], ["H", "8f", 0.0633, -0.0187, 0.383], ["H", "8f", 0.1332, 0.2382, 0.4536], ["F", "8f", 0.1983, 0.4562, 0.9672], ["F", "8f", 0.2085, 0.1252, 0.7446]], "relaxed_in": "r²SCAN+U+rVV10 (U = 1 eV on V)", "starting_structure": "a measured one from the Crystallography Open Database"}, "ground_state": {"method": "r²SCAN+U+rVV10", "program": "dft", "energy_above_hull_meV_per_atom": 0, "magnetic_order": "antiferromagnetic"}, "notes_on_the_results": {"notes": ["The Born charges, as means over directions and each element's atoms, are 3.35 for V, −1.21 for O, 0.67 for H and −1.18 for F. A line's dipole needn't follow from the mean Born charges, since their principal values run from −2.28 to −0.67 for O, from 0.20 to 1.60 for H and from −2.27 to −0.52 for F.", "The remaining notes are on the crystal's structure and ground state.", "Its volume ends 6% smaller than in the measured structure from which it began. The calculation leaves out thermal and zero-point expansion."]}, "run_times": {"this_property": ["r²SCAN+U+rVV10 finite-difference Γ-point phonons with their ground state (34 atoms, 60 k-points, spin-polarised): 36 min on 16 vCPUs (Intel Xeon).", "r²SCAN+U+rVV10 single point with Berry-phase polarisation, 52 runs (34 atoms, 108 k-points, spin-polarised): 23 s to 2.6 min each on 16 vCPUs, summing to 42 min.", "HSE06 single point (34 atoms, 16 k-points, spin-polarised): 2.8 min on 16 vCPUs (AMD EPYC).", "HSE06 DFPT permittivity and Born charges with their ground state (34 atoms, 16 k-points, further k-points of its own for the field's response, spin-polarised): 7.8 min on 32 vCPUs (Intel Xeon).", "Together these used 26 vCPU-hours."]}}